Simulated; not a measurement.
{"formula": "Fe2Pd7Cu2", "space_group": "C2/m", "property": "magnetocrystalline anisotropy and orbital moments", "method": {"name": "r²SCAN with spin–orbit coupling, in the projected form, by second variation, summed by tetrahedra", "program": "dft", "known_error": "On 20 ferromagnetic metals in our tests, given their measured structures and orders, it had the measured easy direction for 16 and the anisotropy constant within a factor of two for 10, but another order can reverse its sign. r²SCAN has no unique form for spins that can tilt. On 60 random magnets with small cells, in the DFT code but with smearing, older PAW data and coarser k-meshes, the spin–orbit part in its multicollinear form, which we trust less, differed from the projected form's by a median of 21%, and had the other sign for 6. In the projected form, second variation came within 10% of self-consistent runs for 56 of the 58 of those that had both."}, "notes": ["The anisotropy field is 2K/M, the magnetic hardness is √(K/μ₀M²), and the bound on the energy product is for a coercivity as large as that field.", "The anisotropy is for 0 K, and includes the dipolar energy. We haven't tested the orbital moments against measurements.", "An element's sites are numbered as they come in the structure.", "The remaining notes are on the crystal's structure and ground state.", "r²SCAN puts the magnetic metals Cr, Fe and Co too low in energy beside many of their compounds, so one that has been made can seem unstable, most of all where that element is among its competing phases.", "r²SCAN can give a metal moments that are too large, or that the real one lacks, and can choose the wrong order."], "structure": {"cell": {"a": 6.516, "b": 7.501, "c": 6.532, "beta": 102.59}, "sites": [["Fe", "4g", 0, 0.3073, 0], ["Pd", "2c", 0, 0, 0.5], ["Pd", "4i", 0.1648, 0, 0.917], ["Pd", "8j", 0.2251, 0.308, 0.6972], ["Cu", "4i", 0.3995, 0, 0.6493]], "relaxed_in": "r²SCAN", "starting_structure": "a calculated one from the Alexandria database"}, "values": {"anisotropy_constant_MJ_per_m3": 0.27, "anisotropy_energy_meV_per_magnetic_atom": 0.13, "easy_axis": "[−0.97 0 1]", "hard_axis": "[1 0 0.98]", "direction_is_clear_of_the_k_point_error": true, "anisotropy_field_T": 1.1, "magnetic_hardness_parameter": 0.94, "bound_on_the_energy_product_kJ_per_m3": 78, "spin_magnetisation_T": 0.63, "orbital_moments_μB": {"spins along [−0.97 0 1]": {"Fe": 0.06, "Pd1": 0.022, "Pd2": 0.031, "Pd3": 0.028, "Cu": 0.003}, "spins along b": {"Fe": 0.058, "Pd1": 0.014, "Pd2": 0.036, "Pd3": 0.027, "Cu": 0.004}}}, "ground_state": {"method": "r²SCAN", "program": "dft", "energy_above_hull_meV_per_atom": 92, "magnetic_order": "ferromagnetic"}, "notes_on_the_results": {"notes": ["Spin–orbit coupling is added to the collinear state by second variation. In r²SCAN the spin moments within atomic spheres are Fe 3.46, Pd1 0.11, Pd2 0.32, Pd3 0.22, Cu 0.05 μB. The magnetic atoms are taken to be those of Fe.", "The easiest direction is [−0.97 0 1]. Spins along b cost 0.133 meV per magnetic atom more, and along [1 0 0.98], the hardest, 0.287. The barrier between the first two is K = 0.274 MJ/m³, to within about 0.035 from the k-points and how they are summed.", "In meV per magnetic atom, the energy along b less that along [−0.97 0 1] is made of +0.128 from spin–orbit coupling in second variation with smearing, +0.034 from removing the smearing and −0.029 from the dipolar fields between the atoms (without a sample's shape). Half the change in each element's spin–orbit energy is Fe +0.045, Pd +0.103, Cu −0.020. That splits what two elements cause together equally between them, and would add up to the first part if second order were exact.", "Orbital moments are means over a site's atoms, projected on orthogonalised (Löwdin) atomic orbitals, in second variation, and positive where parallel to the atom's spin.", "The dipolar part is summed over the spin density of the run without spin–orbit coupling. It leaves out each atom's field on itself, taking an atom to be all the points that lie nearest to it.", "In its projected form, r²SCAN sees the spin density only along the direction that is being tested, so a tilt of the spins away from that direction has no exchange field.", "The finest k-mesh has 2,304 points. The directions' energies are summed on it by tetrahedra, which have no smearing but converge more slowly with the k-mesh. The density, the spin and orbital moments and the elements' shares have a Gaussian smearing of 0.1 eV. The PAW data and the cutoff, of 561 eV, are the defaults of the DFT code."]}, "run_times": {"this_property": ["r²SCAN single point (11 atoms, 288 k-points, spin-polarised): 32 s on 8 vCPUs (Intel Xeon).", "NumPy and SciPy, dipolar sum over the spin density: 3 s on 8 vCPUs (Intel Xeon).", "r²SCAN single point with force-theorem magnetic anisotropy, continued from the converged state (11 atoms, 288 k-points, 2,304-point k-mesh for the non-self-consistent bands, spin-polarised): 6.4 min on 8 vCPUs (Intel Xeon).", "Together these used 56 vCPU-minutes."]}}